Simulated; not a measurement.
{"formula": "PbS", "space_group": "Fm-3m", "property": "the elastic constants, and the bulk, shear and Young's moduli", "method": {"name": "small strains, starting from the crystal as relaxed in revPBE", "program": "our DFT code", "run_in": "revPBE", "as_run": ["Our DFT code strained the relaxed crystal, in revPBE."], "in_general": "The cell is strained slightly along each independent direction, its atoms are relaxed, and the elastic constants are read from the stresses, in the ground state's own method and magnetic order. The moduli are Hill's means for a dense polycrystal at 0 K. They say how a perfect crystal gives at first, and nothing of when it yields or breaks. Our DFT code, VASP or ABINIT gives the forces and stresses, and our own scripts fit the constants to them. Outside our DFT code they also relax the atoms, and they correct VASP's stress for its cutoff."}, "notes": ["Our DFT code strained the relaxed crystal, in revPBE."], "structure": {"cell": {"a": 6.062}, "sites": [["Pb", "4a", 0, 0, 0], ["S", "4b", 0.5, 0.5, 0.5]], "relaxed_in": "revPBE", "starting_structure": "a measured one from the Crystallography Open Database"}, "values": {"bulk_modulus_in_GPa": 49, "shear_modulus_in_GPa": 29, "Young's_modulus_in_GPa": 72}, "notes_on_the_results": {"notes": ["Elastic constants in GPa (atoms relaxed under strains of about 1%): C₁₁ = 113, C₁₂ = 16.6, C₄₄ = 20.1.", "A polycrystal, by Hill's mean: bulk modulus 48.8 GPa, shear modulus 28.8 GPa, Young's modulus 72.1 GPa, Poisson's ratio 0.25."]}, "run_times": {"this_calculation": ["Our DFT code, revPBE relaxation in a fixed cell for the elastic constants, 2 runs (2 atoms, 1,024 k-points, 1 step): 3 s each on 4 vCPUs (Intel Xeon)."]}}